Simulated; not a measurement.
{"formula": "Ba2Pt6GeAs", "space_group": "R-3m", "property": "plasma frequency and Fermi velocity", "method": {"name": "r²SCAN", "program": "The DFT code and BoltzTraP2 26.3.1", "known_error": "In our tests on 28 metals, its plasma frequencies missed the measured ones by 13% in the median and were mostly too high, most of all in the magnets Fe and FeSn, at 1.7 and 2.6 times the measured."}, "notes": ["BoltzTraP2 interpolated the bands from 288 irreducible k-points. The sums over the Fermi surface are at 300 K, without spin–orbit coupling. The plasma frequency is Drude's, unscreened. All electrons are taken to have one mean free path λ, which isn't calculated. Correlations that make electrons heavier are left out."], "values": {"plasma_frequency_eV": 3.41, "rms_fermi_velocity_1e5_m_per_s": 4.92, "resistivity_times_mean_free_path_1e-16_ohm_m2": 22.3, "lowest_plasma_frequency_eV": 2.24, "highest_plasma_frequency_eV": 3.87, "resistivity_times_mean_free_path_along_best_axis_1e-16_ohm_m2": 17.6, "resistivity_times_mean_free_path_along_worst_axis_1e-16_ohm_m2": 48.1}, "structure": {"cell": {"a": 6.713, "c": 16.71}, "sites": [["Ba", "6c", 0, 0, 0.2893], ["Pt", "18h", 0.1356, 0.8644, 0.1161], ["Ge", "3a", 0, 0, 0], ["As", "3b", 0, 0, 0.5]], "relaxed_in": "r²SCAN", "starting_structure": "a calculated one from the Alexandria database"}, "ground_state": {"method": "r²SCAN", "program": "dft", "energy_above_hull_meV_per_atom": 38, "magnetic_order": "none"}, "notes_on_the_results": {"notes": ["The plasma frequency is 3.87 eV in the ab plane and 2.24 along c, with a root mean square of 3.41. On their own k-mesh, these sums have 0.40 states per eV and atom at the Fermi level.", "The resistivity times λ is 17.6 × 10⁻¹⁶ Ω m² in the ab plane and 48.1 along c, with a harmonic mean of 22.3."]}, "run_times": {"this_property": ["r²SCAN single point with band energies (10 atoms, 6×6×6 k-mesh, bands at 44 k-points): 25 s on 4 vCPUs (AMD EPYC).", "r²SCAN single point with band energies, 4 runs (10 atoms, 6×6×6 k-mesh): from 12 s (bands at 111 k-points) to 25 s (bands at 320 k-points) on 16 vCPUs (AMD EPYC), summing to 70 s.", "BoltzTraP2, band interpolation and Boltzmann transport, 3 runs (10 atoms, 4 bands): from 3 s (44 irreducible k-points) to 4 s (288 irreducible k-points) on 4 vCPUs (AMD EPYC), summing to 10 s.", "Together these used 21 vCPU-minutes."]}}